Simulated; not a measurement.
{"formula": "HgCdSe2", "space_group": "P-4m2", "property": "electric field gradients and quadrupole couplings", "method": {"name": "r²SCAN+rVV10", "program": "dft", "known_error": "These runs use's own PAW data, which differ from the ground state's."}, "notes": ["The gradients are for atoms at rest. Vzz is the tensor's principal value of largest size. A coupling is the size of eQVzz/h, for the isotope's tabulated quadrupole moment Q (Stone, IAEA, INDC(NDS)-0833, 2021).", "Spin–orbit coupling is left out, which can move the gradients at and beside Hg. In our tests it moved some heavy elements' by next to nothing, and Bi's in Bi₂Se₃ by over half.", "We haven't compared a gradient at Hg with measurement, so the known error doesn't cover it.", "The remaining notes are on the crystal's structure and ground state.", "With spin–orbit coupling a gap in r²SCAN+rVV10 is usually too narrow, so it needn't be nearer the real one than the gap without."], "caution": "Some of these results are doubtful; see the notes after them.", "structure": {"cell": {"a": 4.336, "c": 6.105}, "sites": [["Hg", "1a", 0, 0, 0], ["Cd", "1c", 0.5, 0.5, 0.5], ["Se", "2g", 0, 0.5, 0.2529]], "relaxed_in": "r²SCAN+rVV10", "starting_structure": "a calculated one from the Materials Project"}, "values": {"sites": {"Hg": {"Vzz_1e21_V_per_m2": -0.51, "asymmetry": 0.0, "Vzz_axis": "along c", "isotope": "201Hg", "quadrupole_coupling_size_MHz": 4.76, "highest_NQR_line_MHz": 2.38}, "Cd": {"Vzz_1e21_V_per_m2": 0.49, "asymmetry": 0.0}, "Se": {"Vzz_1e21_V_per_m2": 5.59, "asymmetry": 0.97}}}, "ground_state": {"method": "r²SCAN+rVV10", "program": "dft", "energy_above_hull_meV_per_atom": 17, "magnetic_order": "none"}, "notes_on_the_results": {"notes": ["Where the asymmetry is near 1, Vzz's sign and axis say little.", "The remaining notes are on the crystal's structure and ground state.", "In r²SCAN+rVV10, a gap as narrow as this crystal's is often half the real one, or less."]}, "run_times": {"this_property": ["r²SCAN+rVV10 single point with electric field gradients (4 atoms, 360 k-points): 19 s on 4 vCPUs (Intel Xeon)."]}}